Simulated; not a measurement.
{"formula": "Ca5Se4S", "space_group": "Immm", "property": "relaxed structure and formation energy", "method": {"name": "r²SCAN+rVV10", "program": "dft", "known_error": "On compounds with a large volume per atom in our tests, it missed measured formation enthalpies by 0.06 eV per atom and volumes by 1.7% on average. Its competing phases and elements may have used any of our builds. Put on one zero, their energies agreed within 0.13 meV per atom in nine of ten, but about one magnetic run in fifty ended in another state."}, "notes": ["A learned potential took the relaxation's first steps, and DFT finished it. No distortion of lower symmetry was looked for, except any that an order of spins or orbitals brings, so the crystal may be unstable against one.", "The hull is built from a list of measured and predicted phases of these elements, in the same method. Most of those were relaxed by a learned potential and then loosely by DFT, which in a few left the potential's cell as it was.", "A label such as Ca1 counts that element's sites, in the structure's order.", "The formation energy is relative to fcc Ca, trigonal Se and orthorhombic S₈.", "Our list of phases has no other structure of this formula, so none was compared.", "The gap in r²SCAN+rVV10 is typically 20 to 30% too narrow, by our tests."], "structure": {"cell": {"a": 4.141, "b": 5.866, "c": 20.731}, "sites": [["Ca", "2a", 0, 0, 0], ["Ca", "4i", 0, 0, 0.2008], ["Ca", "4i", 0, 0, 0.4041], ["Se", "4j", 0.5, 0, 0.0995], ["Se", "4j", 0.5, 0, 0.3017], ["S", "2d", 0.5, 0, 0.5]], "relaxed_in": "r²SCAN+rVV10", "before_relaxation": {"source": "a calculated one from the Alexandria database", "space_group": "Immm", "cell": {"a": 4.178, "b": 5.919, "c": 20.921}, "sites": [["Ca", "2a", 0, 0, 0], ["Ca", "4i", 0, 0, 0.2008], ["Ca", "4i", 0, 0, 0.4043], ["Se", "4j", 0.5, 0, 0.0995], ["Se", "4j", 0.5, 0, 0.3017], ["S", "2d", 0.5, 0, 0.5]]}}, "values": {"formation_energy_eV_per_atom": -2.36, "energy_above_hull_meV_per_atom": 6, "cohesive_energy_eV_per_atom": 4.86, "band_gap_eV": 2.46, "gap_is_direct": false, "least_direct_gap_eV": 2.73, "density_g_per_cm3": 3.62, "volume_Å3_per_atom": 25.18, "magnetic_order": "none", "dimensions_of_bonding": 3, "is_polar": false, "nearest_neighbours_Å": {"Ca–S": 2.87, "Ca–Se": 2.92}, "neighbours": {"Ca1": "4 Se at 2.92 Å and 2 S at 2.93 Å [CaSe₄S₂ octahedron]", "Ca2": "6 Se (2 at 2.93, 2 at 2.94 and 2 at 2.95 Å) [CaSe₆ octahedron]", "Ca3": "2 S at 2.87 Å and 4 Se (2 at 2.93 and 2 at 2.97 Å) [CaS₂Se₄ octahedron]", "Se1": "6 Ca (2 at 2.92, 2 at 2.93 and 2 at 2.95 Å)", "Se2": "6 Ca (2 at 2.93, 2 at 2.94 and 2 at 2.97 Å)", "S": "6 Ca (4 at 2.87 and 2 at 2.93 Å)"}, "shortest_distances_of_other_pairs_Å": {"Ca–Ca": 3.98}, "lowest_mixture_of_other_formulas": [{"formula": "CaSe", "space_group": "Fm-3m", "share_of_atoms": 0.8, "formation_energy_eV_per_atom": -2.337, "structure_is_from": "the Materials Project"}, {"formula": "CaS", "space_group": "Fm-3m", "share_of_atoms": 0.2, "formation_energy_eV_per_atom": -2.485, "structure_is_from": "the Materials Project"}], "energy_above_that_mixture_meV_per_atom": 6}, "notes_on_the_results": {"notes": ["Through their 4 Se and 2 S, Ca1 and Ca3 each share edges with 12 Ca, and corners with 6 Ca (Ca–S/Se–Ca 177 to 180°). Through its 6 Se, Ca2 shares edges with 12 Ca, and corners with 6 Ca (Ca–Se–Ca 178 to 180°).", "The relaxed crystal is itself among the listed phases, one from Alexandria.", "No moments survive from a start with parallel spins.", "The band gap is indirect, from Γ to the zone-boundary point k = (0.5, 0, 0.5). The least direct gap lies at a point near k = (0, 0, 0.83). Here k is in the reciprocal axes of the conventional cell."]}, "run_times": {"relaxation_and_ground_state": ["The learned potential PET-MAD, first guess at the structure, which DFT may not use (10 atoms): 17 s on 4 vCPUs (AMD EPYC).", "r²SCAN+rVV10 single point, 2 runs (10 atoms): 10 s (40 k-points, spin-polarised) and 14 s (160 k-points) on 4 vCPUs (AMD EPYC).", "r²SCAN+rVV10 relaxation (10 atoms, 40 k-points, 5 steps): 15 s on 4 vCPUs (AMD EPYC).", "r²SCAN+rVV10 single point with band energies (10 atoms, 40 k-points, bands at 60 k-points): 10 s on 16 vCPUs (AMD EPYC).", "r²SCAN+rVV10 single point with band energies, 2 runs (10 atoms, 40 k-points): 8 s (bands at 8 k-points) and 12 s (bands at 13 k-points) on 4 vCPUs (AMD EPYC).", "Together these used 7.7 vCPU-minutes."]}}